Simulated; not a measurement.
{"formula": "Fr2VCl6", "space_group": "I4/mmm", "property": "magnetic ordering temperature, exchange couplings and magnons", "method": {"name": "r²SCAN+U+rVV10 (U = 1 eV on V) fit to collinear orders' energies, with a classical Monte Carlo", "program": "The DFT code and UppASD 6.0.2", "known_error": "On oxides and fluorides with a U it was mostly too low, and came within a quarter of the measured ordering temperature for 7 of 9 in our first test but only 1 of 11 in a second, where it gave 0.1 to 2 times the measured one, and it was far too high for a ferromagnetic iodide."}, "notes": ["These values belong to the calculated collinear order, which may well not be the real one, and another order would have others.", "The couplings are from the energies of collinear orders, with the relaxed crystal held. 14 runs were made, in cells of up to 36 atoms. The k-meshes have 36 to 72 points.", "The Curie–Weiss temperature is much rougher than an ordering temperature, and can have the wrong sign where couplings compete.", "A coupling's neighbours are the number of such pairs that an atom of its first site has, on average.", "With the same couplings, quantum spins S would have mean-field and Curie–Weiss temperatures (S + 1)/S times as large as these classical ones.", "With a U the couplings and magnons may still be too strong. Classical spins order too low, which can hide that in the temperature.", "The values leave out spin–orbit coupling.", "The remaining notes are on the crystal's structure and ground state.", "Nearly all the compounds of Fr from which the hull is built are copies of like elements' compounds, so a missing competing phase is likelier than usual.", "In our tests on five chlorides and bromides, the gap in r²SCAN with a U was up to 1.5 eV too narrow.", "r²SCAN+U+rVV10 can choose the wrong magnetic order, or give one to a crystal that really has none.", "A U can give moments to a compound with one d electron that really has none, as it does the metal SrVO₃, and VO₂, whose ions really pair.", "With a U, an order of the d orbitals can distort a crystal far more than it really does."], "caution": "The crystal's structure or ground state is in some doubt; see the notes after the results.", "structure": {"cell": {"a": 7.224, "c": 10.401}, "sites": [["Fr", "4d", 0, 0.5, 0.25], ["V", "2a", 0, 0, 0], ["Cl", "4e", 0, 0, 0.2252], ["Cl", "8h", 0.2268, 0.2268, 0]], "relaxed_in": "r²SCAN+U+rVV10 (U = 1 eV on V)", "starting_structure": "a guess, made by putting other elements into another crystal's structure, with its cell estimated from like compounds, by learned potentials and a fit to DFT's volumes"}, "values": {"curie_temperature_K": 1.5, "mean_field_temperature_K": 2.1, "curie_weiss_temperature_K": 2.1, "model_keeps_the_order": true, "magnon_bandwidth_meV": 2.8, "spin_wave_stiffness_meV_Å2": 6.6, "exchange_stiffness_pJ_per_m": 0.01, "mean_spins_with_what_they_induce_μB": {"V": 1.0}, "chief_couplings": [{"pair": "V–V", "distance_Å": 7.22, "neighbours": 2, "J_meV": -0.07}, {"pair": "V–V", "distance_Å": 7.22, "neighbours": 2, "J_meV": -0.01}, {"pair": "V–V", "distance_Å": 7.29, "neighbours": 8, "J_meV": 0.09}]}, "ground_state": {"method": "r²SCAN+U+rVV10", "program": "dft", "energy_above_hull_meV_per_atom": 0, "magnetic_order": "ferromagnetic", "kind_of_order_is_decided_in_this_method": false}, "notes_on_the_results": {"notes": ["They are fitted to E = −Σ J e·e over pairs of unit vectors, so a positive J favours parallel spins. There are 3 couplings, out to 7.3 Å, which take in those of longer bonds. The fit misses the energies by 0.00 meV per spin, where those energies span 0.71 meV per spin. Its orbitals' filling has less symmetry than its atoms, so pairs that only the atoms' symmetry relates have couplings of their own, and the spins' order is given its best orientation to the orbitals. The model keeps that filling at every temperature.", "All of one atom's couplings add up to: V +0.55 meV.", "In the model this order is stable against every small turn, so no spiral, canting or other order lies lower.", "The magnons are from linear spin-wave theory without anisotropy. Their stiffness is the geometric mean of three principal values that run from 1.9 to 19 meV Å².", "The remaining notes are on the crystal's structure and ground state.", "The crystal's relaxation began in space group Fm-3m with 9 atoms in the primitive cell, and didn't keep that symmetry.", "The magnetic order is undecided, since the lowest states are too close to rank with confidence. The spins lie 7.2 Å or more apart and hardly couple, so they would be paramagnetic at all but the lowest temperatures.", "The gap depends on the order: in r²SCAN+U+rVV10 and on the same k-points, another state, with opposed spins and no net moment, has a gap that is 0.20 eV wider."]}, "run_times": {"this_property": ["r²SCAN+U+rVV10 single point, 14 runs (spin-polarised): from 26 s (18 atoms, 72 k-points) to 4.7 min (36 atoms, 36 k-points) on 16 vCPUs (Intel Xeon), summing to 24 min.", "UppASD, classical Heisenberg Monte Carlo temperature scan with the model's ground state and spin waves (1 spin and 6 couplings per cell, supercells of some thousands of spins): 20 s on 16 vCPUs (AMD EPYC).", "Together these used 6.5 vCPU-hours."]}}